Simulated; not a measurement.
{"series": "A molecule breaks one of a surface atom's bonds (the etchant: HCl; the proton's relay: none; the surface: amorphous Si₃N₄ with 4.3 NH₂ and 4.3 NH per nm²; the site: 2; the bond: to *N (a back bond); the atom's bonds to the solid: 3)", "what_changes": "the atom's end groups", "about": "These values are gathered from the members' own records, and the series may have further members that aren't given here. A pair of members is compared in the methods that have both. The methods disagree on it if two put it in opposite orders, each by more than any stated margin, and it's otherwise too close to tell if one is within that margin. Signs are counted likewise. A percentage is null where the mean size is within the margin. Agreement between methods doesn't show that they're right.", "quantities": [{"quantity": "the reaction energy, in eV", "methods_and_checks": ["Plane-wave PAW DFT on slabs in VASP 6.6.1, with no zero-point terms. A learned potential proposed the structures, r²SCAN+rVV10 converged them, and any other method is a single point on those. Where 17 saddles from the same search were set against experiments, mostly for small molecules on silicon and metals, r²SCAN+rVV10's energy from the gas was off by 0.38 eV on average (70% of their mean size), and too low in 16. Against seven measured activation energies of eliminations from silanes, halodisilanes and germanes in the gas, r²SCAN+rVV10 with zero-point terms was off by 0.18 eV on average (8%), and missed our mark on the changes between like reactions (0.28 eV off, or about 100% of their mean size). On those molecules ωB97M-V (7%) and CCSD(T) (5%) met our marks. The highest step of one atom's removal didn't predict the measured activation energies of eight whole etches of Si and SiO₂, and missed our mark. Three of those, all by halogens or their atoms, had a stage for which no path to a stable product was found, and the other five were off by 0.8 eV on average (about 80%). These checks, and any counts of repeated searches, are from calculations in our DFT code, another code. The quickest 26 of 28 steps that were searched afresh in both codes had the same sort of outcome, though in one a search found only a part of the path. Their r²SCAN+rVV10 barriers and other energies differed by a mean 0.018 eV (under 2%), and by at most 0.05 eV but for two reaction energies (0.13 and 0.28 eV), whose searches probably found different products. The other 2 weren't compared. RPBE has no dispersion term, so can put a state that dispersion binds, as it does a large adsorbed molecule, far too high. The methods' agreement is therefore also counted without it."], "members": [{"member": "(NH₂)", "note": "Its own record lists a doubt.", "r²SCAN+rVV10": -1.81, "HSE06-D3(BJ)": -1.81, "rev-vdW-DF2": -1.54, "RPBE": -1.2}, {"member": "F", "note": "Its own record lists a doubt. In its adsorbed complex a proton is shared or has passed to a base. It's to the lowest product found, which is at another bond or site than the path. The path's own is -0.89 eV in r²SCAN+rVV10. ", "r²SCAN+rVV10": -1.73, "HSE06-D3(BJ)": -1.71, "rev-vdW-DF2": -1.45, "RPBE": -1.14}], "agreement": {"margin": 0.03, "all methods but RPBE": {"on_each_member's_sign": {"agree": 2, "disagree": 0}, "on_each_pair's_order": {"agree": 1, "disagree": 0}}, "all methods": {"on_each_member's_sign": {"agree": 2, "disagree": 0}, "on_each_pair's_order": {"agree": 1, "disagree": 0}}, "HSE06-D3(BJ) against r²SCAN+rVV10": {"on_each_member's_sign": {"agree": 2, "disagree": 0}, "on_each_pair's_order": {"agree": 1, "disagree": 0}, "mean_difference": 0.01, "mean_absolute_difference_as_percent_of_the_mean_size": 0.6, "mean_absolute_difference_in_changes_between_members_as_percent_of_their_mean_size": 25.0}, "rev-vdW-DF2 against r²SCAN+rVV10": {"on_each_member's_sign": {"agree": 2, "disagree": 0}, "on_each_pair's_order": {"agree": 1, "disagree": 0}, "mean_difference": 0.275, "mean_absolute_difference_as_percent_of_the_mean_size": 15.5, "mean_absolute_difference_in_changes_between_members_as_percent_of_their_mean_size": 12.5}, "RPBE against r²SCAN+rVV10": {"on_each_member's_sign": {"agree": 2, "disagree": 0}, "on_each_pair's_order": {"agree": 1, "disagree": 0}, "mean_difference": 0.6, "mean_absolute_difference_as_percent_of_the_mean_size": 33.9, "mean_absolute_difference_in_changes_between_members_as_percent_of_their_mean_size": 25.0}}}]}